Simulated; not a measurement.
{"formula": "C6H8Cl2N4O8", "space_group": "P2_1/c", "property": "electric field gradients and quadrupole couplings", "method": {"name": "r²SCAN+rVV10", "program": "dft", "known_error": "In our tests on 74 crystals, 83 quadrupole couplings of various elements lay typically 10% from the measured ones, and within 25% four times in five, though small ones can be far off."}, "notes": ["The gradients are for atoms at rest. Vzz is the tensor's principal value of largest size. A coupling is the size of eQVzz/h, for the isotope's tabulated quadrupole moment Q (Stone, IAEA, INDC(NDS)-0833, 2021). A site's number counts its element's sites in the structure's order.", "Our tests had no ²H, and no ¹⁴N in a molecule. Where water or a CH₃, NH₃ or NH₄ group turns, a measured coupling is an average, and can be far smaller.", "The remaining notes are on the crystal's structure and ground state.", "In a crystal of molecules, the gap in r²SCAN+rVV10 was typically 35 to 45% narrower than by G₀W₀ in our tests."], "values": {"sites": {"C1": {"Vzz_1e21_V_per_m2": 0.98, "asymmetry": 0.23}, "C2": {"Vzz_1e21_V_per_m2": -2.96, "asymmetry": 0.38}, "C3": {"Vzz_1e21_V_per_m2": -2.89, "asymmetry": 0.42}, "H1": {"Vzz_1e21_V_per_m2": 2.76, "asymmetry": 0.08, "isotope": "2H", "quadrupole_coupling_size_MHz": 0.191, "highest_NQR_line_MHz": 0.147}, "H2": {"Vzz_1e21_V_per_m2": 2.81, "asymmetry": 0.08, "isotope": "2H", "quadrupole_coupling_size_MHz": 0.194, "highest_NQR_line_MHz": 0.149}, "H3": {"Vzz_1e21_V_per_m2": 3.04, "asymmetry": 0.16, "isotope": "2H", "quadrupole_coupling_size_MHz": 0.21, "highest_NQR_line_MHz": 0.166}, "H4": {"Vzz_1e21_V_per_m2": 2.9, "asymmetry": 0.15, "isotope": "2H", "quadrupole_coupling_size_MHz": 0.201, "highest_NQR_line_MHz": 0.158}, "O1": {"Vzz_1e21_V_per_m2": 19.4, "asymmetry": 0.03, "isotope": "17O", "quadrupole_coupling_size_MHz": 12.0, "highest_NQR_line_MHz": 3.61}, "O2": {"Vzz_1e21_V_per_m2": 19.6, "asymmetry": 0.09, "isotope": "17O", "quadrupole_coupling_size_MHz": 12.2, "highest_NQR_line_MHz": 3.64}, "O3": {"Vzz_1e21_V_per_m2": 19.6, "asymmetry": 0.03, "isotope": "17O", "quadrupole_coupling_size_MHz": 12.1, "highest_NQR_line_MHz": 3.63}, "O4": {"Vzz_1e21_V_per_m2": 19.7, "asymmetry": 0.07, "isotope": "17O", "quadrupole_coupling_size_MHz": 12.2, "highest_NQR_line_MHz": 3.65}, "N1": {"Vzz_1e21_V_per_m2": 7.08, "asymmetry": 0.79, "isotope": "14N", "quadrupole_coupling_size_MHz": 3.5, "highest_NQR_line_MHz": 3.32}, "N2": {"Vzz_1e21_V_per_m2": 7.15, "asymmetry": 0.73, "isotope": "14N", "quadrupole_coupling_size_MHz": 3.53, "highest_NQR_line_MHz": 3.29}, "Cl": {"Vzz_1e21_V_per_m2": 0.32, "asymmetry": 0.59, "Vzz_axis": "at 88° to its shortest bond (to O)", "isotope": "35Cl", "quadrupole_coupling_size_MHz": 0.623, "highest_NQR_line_MHz": 0.329}}}, "structure": {"cell": {"a": 4.94, "b": 13.778, "c": 8.863, "beta": 114.74}, "sites": [["C", "4e", 0.0605, 0.018, 0.4437], ["C", "4e", 0.1146, 0.1148, 0.4173], ["C", "4e", 0.1516, 0.5364, 0.84], ["H", "4e", 0.0787, 0.1814, 0.4702], ["H", "4e", 0.1507, 0.6135, 0.8185], ["H", "4e", 0.2841, 0.1736, 0.2516], ["H", "4e", 0.3085, 0.01, 0.1631], ["O", "4e", 0.2564, 0.7416, 0.4423], ["O", "4e", 0.2918, 0.5736, 0.5009], ["O", "4e", 0.3014, 0.1561, 0.015], ["O", "4e", 0.4262, 0.1854, 0.7887], ["N", "4e", 0.2323, 0.1157, 0.3068], ["N", "4e", 0.2561, 0.025, 0.2611], ["Cl", "4e", 0.4543, 0.6645, 0.5345]], "relaxed_in": "r²SCAN+rVV10", "starting_structure": "a measured one from the Crystallography Open Database"}, "ground_state": {"method": "r²SCAN+rVV10", "program": "dft", "energy_above_hull_meV_per_atom": 771, "magnetic_order": "none"}, "notes_on_the_results": {"notes": ["By Löwdin's projections, Cl's p orbital along the axis of Vzz holds 1.01 electrons, and the two across it 1.01 each on average. These counts move charge from anions to cations, so they compare only between sites with like neighbours, and to about 0.03 electron. So small an imbalance says little about the gradient.", "The remaining notes are on the crystal's structure and ground state.", "Its volume ends 6% smaller than in the measured structure from which it began. The calculation leaves out thermal and zero-point expansion."]}, "run_times": {"this_property": ["r²SCAN+rVV10 single point with electric field gradients (56 atoms, 80 k-points): 14 s on 16 vCPUs (AMD EPYC).", "r²SCAN+rVV10 single point (56 atoms, 80 k-points): 26 s on 16 vCPUs (AMD EPYC).", "Together these used 11 vCPU-minutes."]}}